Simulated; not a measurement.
{"formula": "Cu3Ag2Au4", "space_group": "C2/m", "property": "Mössbauer parameters", "of": {"nucleus": "197Au"}, "method": {"name": "r²SCAN", "program": "dft", "known_error": "Those of linear gold(I) were 11 to 38% too small, and those of square-planar gold(III) up to 1.9 mm/s off, most of all where the measured one is near zero."}, "notes": ["Spin–orbit coupling is left out, which can move the gradients at and beside Au. In our tests it moved some heavy elements' by next to nothing, and Bi's in Bi₂Se₃ by over half."], "values": {"sites": {"Au1": {"isomer_shift_mm_per_s": null, "quadrupole_splitting_mm_per_s": 0.33, "Vzz_1e21_V_per_m2": 3.09, "asymmetry": 0.33, "Vzz_axis": "along its bonds to Ag and Cu"}, "Au2": {"isomer_shift_mm_per_s": null, "quadrupole_splitting_mm_per_s": 0.66, "Vzz_1e21_V_per_m2": 6.23, "asymmetry": 0.11, "Vzz_axis": "at 42° to its shortest bond (to Cu)"}}}, "structure": {"cell": {"a": 8.874, "b": 4.081, "c": 8.289, "beta": 111.23}, "sites": [["Cu", "2a", 0, 0, 0], ["Cu", "4i", 0.346, 0, 0.4454], ["Ag", "4i", 0.319, 0, 0.7647], ["Au", "4i", 0.0231, 0, 0.3429], ["Au", "4i", 0.3384, 0, 0.1133]], "relaxed_in": "r²SCAN", "starting_structure": "a calculated one from the Alexandria database"}, "ground_state": {"method": "r²SCAN", "program": "dft", "energy_above_hull_meV_per_atom": 49, "magnetic_order": "none"}, "notes_on_the_results": {"notes": ["The parameters are for atoms at rest. Velocities are for the γ ray of 77.3 keV. The splitting has the sign of eQVzz, for the ground level's tabulated quadrupole moment Q of +547 mb (Stone, IAEA, INDC(NDS)-0833, 2021). A site's number counts its element's sites in the structure's order.", "At Au1 the isomer shift comes out as +1.50 mm/s.", "At Au2 the isomer shift comes out as +1.02 mm/s.", "By Löwdin's projections in the DFT code, Au1's d orbitals hold 9.77 electrons, and dxy + dx²−y² − (dxz + dyz)/2 − dz² is 0.00, with z along the axis of Vzz; Au2's d orbitals hold 9.78 electrons, and dxy + dx²−y² − (dxz + dyz)/2 − dz² is −0.01, with z along the axis of Vzz. These counts move charge from anions to cations, so they compare only between sites with like neighbours, and to about 0.03 electron. A positive imbalance makes Vzz more positive, but uneven p orbitals, which aren't counted, often outweigh it.", "The isomer shift is against a source in Pt, from the density at the nucleus by a straight line that is fitted to the measured shifts of 12 sites. It misses those by nearly a fifth of their range, so the shift isn't given as a value."]}, "run_times": {"this_property": ["r²SCAN single point with electric field gradients (9 atoms, 2,880 k-points): 44 s on 16 vCPUs (Intel Xeon).", "r²SCAN single point with electric field gradients on a coarser k-mesh as a check (9 atoms, 1,512 k-points): 26 s on 16 vCPUs (Intel Xeon).", "r²SCAN single point (9 atoms, 675 k-points): 24 s on 16 vCPUs (AMD EPYC).", "Together these used 25 vCPU-minutes."]}}